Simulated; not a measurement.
{"material": "amorphous Y₀.₉Ti₀.₁O₁.₅₅ on 4H-SiC", "family": "amorphous insulators on GaN and silicon carbide", "design": {"channel": "4H-SiC", "host": "Y", "guest": "Ti", "share": 0.1, "nitrogen": 0}, "what": "one cell of amorphous Y₀.₉Ti₀.₁O₁.₅₅", "formula": "Ti4Y36O62", "method": "Quenched from the melt with the learned potential PET-MAD, which also gave the vibrations, and relaxed with its cell in r²SCAN (our DFT code). The gap with vibrations is from one snapshot, so its difference from the gap at rest is noisy. A gap is at Γ. It passes over one filled level for every 20 anions, and up to as many empty ones that are spread over fewer than ten atoms. The optical permittivity is from r²SCAN in VASP.", "check_against_measurements": {"summary": "Barriers for holes were compared with 18 photoemission values from three groups, mostly of simple oxides on GaN. A change of insulator within one group's values was 0.63 eV off, against 1.03 eV for predicting no change, but among the metal oxides alone it was hardly better than predicting no change. Barriers for electrons failed the same check (1.6 eV off, no better than no change), and oxynitrides, the interface's own dipole and the other properties are unchecked.", "properties": {"barrier for holes": {"bar": "missed, with an error in a change of 0.63 eV, where 0.5 was allowed and predicting no change gives 1.03", "least_change_taken_as_resolved": "0.65 eV"}}, "failed": {"barrier for electrons": "an error in a change of 1.63 eV, against a bar of 0.50 and 1.60 for predicting no change"}}, "known_limit": "Against 12 measured cases on GaN and SiC, ten of this method's conduction edges were within about 0.8 eV, as often high as low. MgO's was about 3 eV too low, and that of an oxide of Al and Ti 1.5 eV too high. So a change in the barrier for electrons between insulators was no better than predicting none.", "caveats": ["By our own rule, a cell is partly crystallised if its cations' strongest Bragg peak is over half a perfect crystal's. Glassy ones have 0.15 to 0.4 of it, and some lie between.", "The hybrid's gaps of these glasses can miss those of real films by about 2 eV either way. Silica's is 9.9 eV against a measured 8.9 (Afanas'ev and Stesmans, 2000), and MgO's barriers on GaN are 2.3 eV for holes and 0.1 for electrons, against a measured 1.2 and 2.8 (Supardan and colleagues, 2019)."], "quench_ps": 13.8, "partly_crystallised": true, "density_g_cm3": 4.939, "optical_permittivity_zz": 3.931, "gap_ev": {"r2scan": 4.099, "hse06": 5.163, "dielectric_dependent_pbe0": 5.942, "dielectric_dependent_pbe0_with_vibrations": 5.802}, "cations": {"Ti": {"anions_around": 4.75, "median_bond_angstrom": 1.905}, "Y": {"anions_around": 6.278, "median_bond_angstrom": 2.302}}, "largest_force_left_ev_angstrom": 0.058, "structure_from_learned_potential": {"lattice_angstrom": [[11.367, 0.0, 0.0], [0.0, 11.367, 0.0], [0.0, 0.0, 11.367]], "sites_fractional": [["O", 0.3633, 0.1211, 0.3713], ["O", 0.0284, 0.0865, 0.2811], ["Y", 0.0352, 0.8946, 0.2665], ["O", 0.478, 0.9, 0.3742], ["Y", 0.959, 0.2844, 0.714], ["Y", 0.5108, 0.556, 0.7073], ["O", 0.6271, 0.7225, 0.1402], ["Y", 0.9579, 0.1312, 0.4485], ["O", 0.3821, 0.796, 0.1505], ["O", 0.803, 0.4771, 0.0998], ["Y", 0.9976, 0.8676, 0.606], ["O", 0.6829, 0.9736, 0.5191], ["Y", 0.4655, 0.3975, 0.131], ["O", 0.7964, 0.2295, 0.0836], ["O", 0.375, 0.1152, 0.8241], ["Y", 0.7013, 0.3194, 0.5538], ["Y", 0.2862, 0.9285, 0.4288], ["Y", 0.2492, 0.7707, 0.7688], ["O", 0.584, 0.2382, 0.1818], ["Y", 0.9853, 0.6988, 0.0166], ["O", 0.8706, 0.9344, 0.7355], ["Y", 0.9904, 0.9993, 0.8856], ["Y", 0.7312, 0.0642, 0.7084], ["Ti", 0.6507, 0.1934, 0.0308], ["O", 0.1221, 0.8112, 0.1019], ["O", 0.9063, 0.1659, 0.8615], ["O", 0.8381, 0.1823, 0.6095], ["O", 0.9063, 0.9208, 0.4289], ["O", 0.1358, 0.9381, 0.771], ["O", 0.8309, 0.5185, 0.3666], ["Y", 0.5065, 0.2692, 0.7928], ["O", 0.0671, 0.2669, 0.534], ["O", 0.9422, 0.4072, 0.8653], ["Y", 0.7366, 0.7714, 0.794], ["O", 0.1099, 0.0989, 0.0148], ["O", 0.3957, 0.0154, 0.5788], ["O", 0.6903, 0.7449, 0.3901], ["O", 0.5966, 0.0388, 0.0667], ["O", 0.1183, 0.5635, 0.108], ["O", 0.612, 0.6068, 0.8734], ["Y", 0.2234, 0.634, 0.5025], ["Y", 0.7515, 0.6079, 0.5254], ["Y", 0.23, 0.3718, 0.6571], ["Ti", 0.1561, 0.4288, 0.2049], ["O", 0.5486, 0.2655, 0.4227], ["O", 0.8625, 0.4476, 0.6074], ["O", 0.1688, 0.351, 0.0382], ["Y", 0.2354, 0.68, 0.2144], ["O", 0.3554, 0.4985, 0.5781], ["Y", 0.9836, 0.5884, 0.7264], ["Y", 0.2071, 0.1606, 0.2434], ["O", 0.8843, 0.7684, 0.1893], ["O", 0.5796, 0.1797, 0.6318], ["O", 0.6251, 0.8379, 0.9417], ["O", 0.868, 0.7131, 0.6352], ["O", 0.1156, 0.6503, 0.8698], ["O", 0.0442, 0.3271, 0.2396], ["O", 0.3485, 0.2442, 0.5904], ["Y", 0.4522, 0.4456, 0.4145], ["Y", 0.2409, 0.5184, 0.9407], ["O", 0.1012, 0.4953, 0.5975], ["O", 0.8356, 0.279, 0.3953], ["O", 0.3711, 0.5576, 0.0759], ["Ti", 0.7466, 0.9022, 0.3976], ["O", 0.6367, 0.1421, 0.8691], ["O", 0.3676, 0.628, 0.8296], ["Y", 0.9737, 0.2773, 0.0108], ["O", 0.8861, 0.8689, 0.9739], ["Y", 0.2328, 0.0782, 0.6746], ["Y", 0.5235, 0.8596, 0.5755], ["O", 0.223, 0.9701, 0.2513], ["Y", 0.253, 0.2086, 0.9388], ["O", 0.8565, 0.6367, 0.8763], ["O", 0.5997, 0.4891, 0.522], ["O", 0.5742, 0.3355, 0.9768], ["O", 0.143, 0.2249, 0.7698], ["Y", 0.2651, 0.934, 0.0671], ["O", 0.6999, 0.9777, 0.267], ["O", 0.1415, 0.522, 0.3413], ["Y", 0.5101, 0.9852, 0.89], ["O", 0.3712, 0.6205, 0.3536], ["Y", 0.9876, 0.4221, 0.44], ["O", 0.1106, 0.7223, 0.6389], ["O", 0.3412, 0.7787, 0.586], ["O", 0.3631, 0.8596, 0.913], ["O", 0.3048, 0.3579, 0.2458], ["O", 0.5817, 0.4817, 0.2554], ["Y", 0.5084, 0.0684, 0.2434], ["Y", 0.7453, 0.4758, 0.908], ["Y", 0.5083, 0.7346, 0.2877], ["Y", 0.7683, 0.6212, 0.2218], ["O", 0.1254, 0.0056, 0.5269], ["Ti", 0.456, 0.1605, 0.5151], ["O", 0.3329, 0.3734, 0.8335], ["O", 0.599, 0.9262, 0.7348], ["O", 0.6358, 0.4004, 0.7416], ["O", 0.1599, 0.7769, 0.3718], ["Y", 0.7426, 0.3458, 0.2458], ["Y", 0.4832, 0.705, 0.9837], ["O", 0.3497, 0.1167, 0.1015], ["Y", 0.7331, 0.8829, 0.0905], ["O", 0.6176, 0.7011, 0.6438]]}, "structure_after_r2scan": {"lattice_angstrom": [[11.062, 0.024, -0.244], [0.024, 11.641, -0.242], [-0.244, -0.242, 11.458]], "sites_fractional": [["O", 0.3605, 0.1125, 0.3714], ["O", 0.0158, 0.0835, 0.2802], ["Y", 0.0302, 0.8935, 0.2679], ["O", 0.4703, 0.8684, 0.3966], ["Y", 0.9594, 0.2822, 0.7167], ["Y", 0.5083, 0.5557, 0.7056], ["O", 0.6294, 0.725, 0.1402], ["Y", 0.9568, 0.1292, 0.4503], ["O", 0.3804, 0.7911, 0.1558], ["O", 0.8047, 0.486, 0.0952], ["Y", 0.9937, 0.8677, 0.6059], ["O", 0.6802, 0.9641, 0.5304], ["Y", 0.4705, 0.4101, 0.1236], ["O", 0.8046, 0.24, 0.0802], ["O", 0.3781, 0.1153, 0.827], ["Y", 0.6997, 0.3169, 0.5495], ["Y", 0.2861, 0.9313, 0.4225], ["Y", 0.2462, 0.7695, 0.7748], ["O", 0.5914, 0.2569, 0.1779], ["Y", 0.9831, 0.6992, 0.0135], ["O", 0.8708, 0.9321, 0.7387], ["Y", 0.9887, 0.0002, 0.8897], ["Y", 0.7343, 0.0667, 0.7108], ["Ti", 0.6549, 0.2011, 0.027], ["O", 0.1233, 0.8086, 0.1029], ["O", 0.9038, 0.1634, 0.853], ["O", 0.8382, 0.1779, 0.604], ["O", 0.9005, 0.9218, 0.4267], ["O", 0.1342, 0.9411, 0.7726], ["O", 0.8377, 0.518, 0.3617], ["Y", 0.5049, 0.2689, 0.7872], ["O", 0.0719, 0.268, 0.5378], ["O", 0.9437, 0.4055, 0.8647], ["Y", 0.7401, 0.7783, 0.796], ["O", 0.107, 0.1162, 0.0224], ["O", 0.3938, 0.0142, 0.5785], ["O", 0.6991, 0.7389, 0.3876], ["O", 0.6068, 0.0524, 0.0695], ["O", 0.1139, 0.5606, 0.1077], ["O", 0.6092, 0.6065, 0.8742], ["Y", 0.2245, 0.6344, 0.504], ["Y", 0.7473, 0.6045, 0.5211], ["Y", 0.2298, 0.3687, 0.6528], ["Ti", 0.1583, 0.4279, 0.201], ["O", 0.542, 0.2523, 0.4173], ["O", 0.8626, 0.4489, 0.6041], ["O", 0.1797, 0.3573, 0.0331], ["Y", 0.2322, 0.6783, 0.2153], ["O", 0.3534, 0.4887, 0.5699], ["Y", 0.9828, 0.5925, 0.7204], ["Y", 0.1914, 0.155, 0.2306], ["O", 0.8861, 0.7716, 0.1844], ["O", 0.5846, 0.179, 0.6288], ["O", 0.6242, 0.8386, 0.9462], ["O", 0.8646, 0.7149, 0.6334], ["O", 0.1136, 0.654, 0.8705], ["O", 0.0461, 0.3205, 0.2191], ["O", 0.3526, 0.2369, 0.6036], ["Y", 0.4456, 0.4416, 0.406], ["Y", 0.2384, 0.5182, 0.9372], ["O", 0.1048, 0.4993, 0.5961], ["O", 0.8379, 0.2826, 0.3945], ["O", 0.3731, 0.5643, 0.0744], ["Ti", 0.7354, 0.8987, 0.4033], ["O", 0.6381, 0.1443, 0.869], ["O", 0.3623, 0.6245, 0.829], ["Y", 0.9794, 0.2817, 0.0074], ["O", 0.8843, 0.8717, 0.9739], ["Y", 0.2325, 0.0757, 0.6786], ["Y", 0.5176, 0.8524, 0.5859], ["O", 0.2137, 0.9718, 0.2496], ["Y", 0.2584, 0.2092, 0.9416], ["O", 0.8559, 0.6361, 0.8684], ["O", 0.6001, 0.4817, 0.5183], ["O", 0.5724, 0.3368, 0.9727], ["O", 0.1438, 0.2229, 0.7722], ["Y", 0.2732, 0.9245, 0.0761], ["O", 0.6795, 0.9742, 0.2768], ["O", 0.1395, 0.5141, 0.3409], ["Y", 0.5138, 0.9882, 0.8954], ["O", 0.37, 0.6145, 0.3547], ["Y", 0.9893, 0.4196, 0.4451], ["O", 0.1063, 0.7226, 0.6367], ["O", 0.3419, 0.7684, 0.6051], ["O", 0.3657, 0.8613, 0.9174], ["O", 0.3145, 0.3631, 0.2415], ["O", 0.5872, 0.4922, 0.2558], ["Y", 0.5157, 0.1043, 0.2454], ["Y", 0.7468, 0.4792, 0.9029], ["Y", 0.5107, 0.7224, 0.2888], ["Y", 0.7756, 0.6267, 0.2219], ["O", 0.1198, 0.0041, 0.5274], ["Ti", 0.4534, 0.1538, 0.5174], ["O", 0.3327, 0.3736, 0.8318], ["O", 0.6043, 0.9283, 0.7436], ["O", 0.6341, 0.3996, 0.7391], ["O", 0.1593, 0.7771, 0.3702], ["Y", 0.7587, 0.3596, 0.2407], ["Y", 0.4849, 0.7069, 0.9834], ["O", 0.3518, 0.1112, 0.1068], ["Y", 0.7317, 0.8852, 0.0977], ["O", 0.6162, 0.6966, 0.6458]]}, "run_times": ["r²SCAN and HSE06 on the channel's crystal in our DFT code (8 atoms): 8 s on 16 vCPUs (Intel Xeon).", "melt, quench and vibrations of the glass with PET-MAD, 6 runs (102 atoms): 833 to 969 s each on 4 vCPUs (Intel Xeon).", "r²SCAN relaxation of the glass in our DFT code, 6 runs (102 atoms): 126 to 508 s each on 16 vCPUs (AMD EPYC, Intel Xeon).", "levels of the glass in our DFT code, once with HSE06 and twice with dielectric-dependent PBE0, 6 runs (102 atoms): 222 to 388 s each on 16 vCPUs (AMD EPYC, Intel Xeon).", "melt and quench of the insulator on the channel with PET-MAD, 10 runs (272 atoms): 815 to 1,704 s each on 16 vCPUs (AMD EPYC, Intel Xeon).", "r²SCAN relaxation of the stack in our DFT code, 10 runs (368 atoms): 173 to 421 s each on 16 vCPUs (AMD EPYC, Intel Xeon)."]}